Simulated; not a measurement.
{"material": "amorphous SiO₂/largely crystalline HfO₂ with an oxide layer of 75% Ti and 25% Tb", "family": "dipole layers between amorphous silica and largely crystalline hafnia", "design": {"dopant": "Tb", "codopant": "Ti", "share": 75}, "added_cations_1e14_per_cm2": {"Tb": 1.81, "Ti": 5.44}, "method": "Learned potentials made this structure. NEP89 quenched the two films, and PET-MAD relaxed them, and then, with every mass set to 25 u, melted the middle of the stack at 5000 K, held it at 3200 K for 4.5 ps, cooled it to 1400 K in 9 ps and then to 100 K, and relaxed it. r²SCAN in our DFT code at 500 eV (PAW, Γ point, dipole correction) then relaxed it for up to 12 steps, towards 0.12 eV/Å. Atoms tagged 0 stayed where the potentials put them, and those tagged 2 moved as one body. The undoped stacks' and crystalline oxides' values were calculated beforehand in our DFT code, with the same PAW files. A threshold shift is the vacuum step of a blank, which is the same stack with a layer of HfO₂, less this stack's. The learned potential is poor for open 4f shells, so it melted Y in place of Tb, and only the DFT relaxation tells the two apart. There Tb is trivalent, with its 4f electrons held in the core, so their levels are left out of the gap.", "check_against_measurements": "This method missed its check: for six elements, differences between mean shifts were 0.32 V off, where 0.25 was allowed and predicting no change gives 0.44. That supports a large change's direction, and not its size. The other quantities are unchecked. No measured shift was compared for Tb. Measured with Ti alone, in other stacks: about +0.25 V for 1 nm of its oxide (Maeng et al., Applied Physics Letters 96, 082905, 2010).", "limits": "There is no silicon channel, gate metal or fixed charge, and the layer was put at the interface by hand. The potentials have no explicit long-range electrostatics. PET-MAD's energies favour large dipoles more than r²SCAN's do, so it probably exaggerates differences between layers. The slab's free faces can set its gap. The melt's height is fixed by an assumed volume for each oxide, which the added thickness mostly repeats.", "note": "This is one small glass. Its step scatters from glass to glass by 0.6 to 1.2 V, depending on the layer, so only the mean of many is a prediction. A state's shares are as our DFT code divides it among the atoms, and another division would give other shares.", "caution": "Some of these results are doubtful; see the notes after them.", "zero_of_the_shifts": "The blank only adds HfO₂ to HfO₂, which should shift nothing, yet its vacuum step lies 0.26 ± 0.05 V from that of the stack with no layer, for an unknown cause. So the zero of these shifts is unsure by about that much, and those from the blank were mostly more negative than the measured ones. This layer's mean shift is negative from the blank and positive from the stack with no layer, so the calculation doesn't show which way it moves a threshold.", "threshold_shift_of_all_cells_V": {"mean": -0.127, "standard_error": 0.06, "cells": 128, "mean_from_the_stack_with_no_layer": 0.138}, "r2SCAN": {"vacuum_step_hafnia_less_silica_eV": -1.422, "slab_gap_eV": 3.223, "highest_filled_state_shares": {"O": 0.95, "Si": 0.0, "Hf": 0.03, "Ti": 0.01, "Tb": 0.01}, "lowest_empty_state_shares": {"O": 0.2, "Si": 0.0, "Hf": 0.02, "Ti": 0.78, "Tb": 0.0}, "threshold_shift_V": -0.267, "largest_force_left_eV_per_angstrom": 0.069, "dopants": {"Tb": {"effective_coordination_number": 5.31, "oxygen_bond_angstrom": 2.219, "share_of_its_oxygens_on_Si": 0.09, "share_of_its_oxygens_on_Hf": 0.91}, "Ti": {"effective_coordination_number": 3.8, "oxygen_bond_angstrom": 1.827, "share_of_its_oxygens_on_Si": 0.38, "share_of_its_oxygens_on_Hf": 0.52}}, "Si_O_Si_bridges": 41, "oxygens_on_one_Si": 14, "O_O_bonds": 0}, "structure_from_the_learned_potentials": {"cell_angstrom": [10.5, 10.5, 29.0], "elements": "O O O O O O O O O Si O O Si Si O Si Si Si O O O O O O O Si O O O O O Si O O O O O O O O O O Si Si Si O Si O O O Si O O O Si Si O O Si Si Si O Si O Si Si O O Si O Si Si O Hf O O O O O O O Hf Hf O O O Hf Hf O Hf O O O Hf Hf O Hf O O O Hf O O O O O O Hf O O O O Hf O O Hf O Hf Hf O O O O Hf O Hf O O O O O Hf O Hf Hf O Hf Hf O Hf O Hf O O Ti O Ti O Tb O Ti Ti O O O O O O O O Ti O Tb Ti O O O", "tags": "10010001001010111010110111011000110111100011001000000010111011111011000022212112122111212112221111111212121121222111112212211211122222122122212211111111111111111111111", "positions_angstrom": [[2.403, 2.501, 10.247], [7.977, 2.748, 6.88], [0.426, 9.484, 7.463], [0.215, 0.172, 13.641], [2.584, 2.646, 5.753], [4.185, 0.449, 6.214], [9.515, 9.741, 5.276], [1.634, 5.871, 9.863], [2.039, 4.202, 7.779], [7.746, 1.691, 8.076], [0.034, 6.463, 11.823], [6.371, 1.012, 7.619], [3.304, 1.814, 9.078], [0.568, 9.525, 5.836], [5.012, 7.225, 18.422], [5.079, 4.279, 9.145], [1.547, 5.995, 11.465], [9.56, 9.828, 8.25], [6.724, 9.754, 10.198], [1.297, 8.131, 5.339], [8.515, 6.154, 10.133], [4.26, 0.627, 9.709], [8.597, 4.931, 5.639], [8.59, 0.404, 11.673], [7.389, 2.199, 9.617], [1.862, 2.879, 11.746], [0.085, 3.268, 6.251], [7.459, 3.216, 17.65], [2.511, 7.219, 11.997], [8.351, 9.051, 7.495], [9.152, 0.88, 8.081], [5.559, 10.349, 6.872], [8.764, 4.566, 14.867], [8.412, 8.249, 11.729], [2.138, 6.81, 7.515], [3.14, 9.739, 12.838], [9.461, 9.398, 9.778], [5.323, 3.699, 10.667], [3.485, 3.826, 14.892], [9.245, 4.48, 8.223], [2.243, 1.184, 7.905], [7.773, 6.522, 7.59], [8.948, 6.727, 11.582], [3.691, 8.355, 12.151], [9.147, 3.828, 6.715], [1.614, 5.299, 5.456], [5.4, 6.74, 14.362], [8.038, 7.598, 5.253], [1.598, 0.23, 5.503], [6.657, 4.666, 8.85], [1.607, 3.85, 6.261], [4.051, 5.562, 8.773], [10.165, 6.702, 6.619], [6.602, 9.758, 5.732], [6.619, 2.716, 10.987], [1.216, 6.734, 6.18], [2.692, 1.911, 12.762], [4.713, 7.669, 13.218], [5.152, 9.74, 9.695], [2.69, 1.112, 6.336], [5.449, 5.713, 18.878], [1.981, 4.508, 12.013], [8.221, 9.578, 10.841], [4.378, 8.704, 10.715], [3.16, 0.667, 13.671], [8.066, 5.465, 8.77], [4.342, 2.961, 8.459], [6.061, 1.544, 11.991], [8.619, 6.443, 6.217], [5.19, 9.317, 8.104], [2.451, 5.576, 8.527], [8.099, 9.102, 5.883], [5.582, 3.95, 21.929], [4.112, 7.451, 23.317], [2.816, 2.204, 23.692], [7.431, 8.174, 17.737], [5.258, 9.2, 23.742], [6.875, 10.265, 14.209], [6.885, 5.678, 19.662], [8.111, 3.952, 21.739], [7.15, 0.459, 18.142], [6.698, 5.7, 22.22], [1.448, 2.204, 22.217], [1.817, 2.158, 20.088], [9.542, 2.198, 19.721], [1.954, 4.006, 18.074], [1.449, 9.202, 22.214], [0.534, 5.578, 18.14], [0.01, 2.2, 23.743], [3.183, 0.508, 19.665], [6.76, 7.425, 14.864], [2.817, 9.205, 23.689], [2.815, 5.706, 23.69], [4.112, 0.45, 23.319], [8.448, 3.833, 19.443], [4.285, 5.584, 20.036], [3.033, 3.932, 19.688], [4.7, 0.441, 18.292], [9.061, 9.724, 15.651], [10.022, 7.419, 18.106], [0.618, 9.074, 18.334], [2.862, 7.452, 21.732], [5.115, 4.481, 17.875], [5.257, 5.7, 23.742], [10.041, 0.234, 18.113], [8.066, 5.703, 23.696], [6.977, 2.329, 20.09], [5.856, 2.168, 18.374], [0.332, 3.953, 21.93], [7.033, 9.155, 20.116], [0.333, 7.453, 21.929], [0.01, 9.202, 23.742], [9.363, 7.452, 23.322], [9.572, 9.107, 19.909], [10.311, 1.834, 16.019], [5.798, 9.217, 18.515], [4.308, 2.376, 19.706], [8.569, 0.382, 19.601], [4.111, 3.95, 23.32], [8.112, 0.452, 21.738], [1.785, 9.25, 20.022], [8.068, 2.204, 23.697], [8.113, 7.451, 21.738], [8.628, 2.999, 15.956], [1.728, 5.752, 20.036], [6.699, 2.202, 22.222], [4.273, 9.177, 19.915], [4.361, 6.35, 15.559], [2.203, 7.503, 18.033], [2.862, 0.452, 21.733], [5.584, 0.452, 21.93], [9.364, 0.451, 23.321], [0.333, 0.452, 21.926], [1.447, 5.704, 22.216], [3.233, 7.435, 19.712], [5.258, 2.201, 23.747], [6.7, 9.202, 22.219], [7.208, 9.061, 15.776], [5.586, 7.451, 21.929], [9.362, 3.951, 23.324], [8.067, 9.204, 23.695], [8.477, 7.477, 19.464], [2.859, 3.952, 21.735], [0.009, 5.702, 23.744], [0.133, 0.02, 15.478], [1.048, 9.091, 16.267], [6.44, 1.39, 13.78], [2.308, 0.517, 17.818], [2.31, 7.277, 15.869], [2.437, 0.494, 15.143], [7.537, 4.521, 13.522], [4.874, 4.162, 15.609], [8.129, 5.992, 12.737], [4.664, 2.243, 16.626], [7.659, 3.504, 11.968], [9.412, 5.604, 19.676], [9.777, 3.974, 17.697], [5.228, 9.581, 16.392], [5.798, 5.199, 13.937], [4.623, 0.967, 14.35], [9.661, 1.332, 12.781], [6.518, 3.02, 14.934], [0.655, 2.168, 18.09], [3.956, 0.601, 16.39], [0.295, 2.502, 11.94], [0.942, 5.877, 16.25], [8.482, 1.916, 14.068]]}, "structure_after_r2SCAN": {"cell_angstrom": [10.5, 10.5, 29.0], "elements": "O O O O O O O O O Si O O Si Si O Si Si Si O O O O O O O Si O O O O O Si O O O O O O O O O O Si Si Si O Si O O O Si O O O Si Si O O Si Si Si O Si O Si Si O O Si O Si Si O Hf O O O O O O O Hf Hf O O O Hf Hf O Hf O O O Hf Hf O Hf O O O Hf O O O O O O Hf O O O O Hf O O Hf O Hf Hf O O O O Hf O Hf O O O O O Hf O Hf Hf O Hf Hf O Hf O Hf O O Ti O Ti O Tb O Ti Ti O O O O O O O O Ti O Tb Ti O O O", "tags": "10010001001010111010110111011000110111100011001000000010111011111011000022212112122111212112221111111212121121222111112212211211122222122122212211111111111111111111111", "positions_angstrom": [[2.412, 2.522, 10.201], [7.977, 2.748, 6.88], [0.426, 9.484, 7.463], [0.227, 0.073, 13.446], [2.584, 2.646, 5.753], [4.185, 0.449, 6.214], [9.515, 9.741, 5.276], [1.609, 5.839, 9.855], [2.039, 4.202, 7.779], [7.746, 1.691, 8.076], [0.019, 6.417, 11.85], [6.371, 1.012, 7.619], [3.318, 1.806, 9.064], [0.568, 9.525, 5.836], [5.036, 7.09, 18.206], [5.078, 4.278, 9.13], [1.52, 5.942, 11.455], [9.56, 9.828, 8.25], [6.705, 9.688, 10.196], [1.297, 8.131, 5.339], [8.535, 6.176, 10.112], [4.254, 0.608, 9.705], [8.597, 4.931, 5.639], [8.555, 0.407, 11.577], [7.377, 2.206, 9.589], [1.845, 2.849, 11.693], [0.085, 3.268, 6.251], [7.483, 3.118, 17.47], [2.492, 7.152, 11.994], [8.351, 9.051, 7.495], [9.152, 0.88, 8.081], [5.559, 10.349, 6.872], [8.764, 4.49, 14.743], [8.446, 8.248, 11.745], [2.138, 6.81, 7.515], [3.126, 9.665, 12.741], [9.463, 9.356, 9.764], [5.311, 3.707, 10.655], [3.448, 3.67, 14.737], [9.245, 4.48, 8.223], [2.243, 1.184, 7.905], [7.773, 6.522, 7.59], [8.941, 6.714, 11.578], [3.68, 8.282, 12.082], [9.147, 3.828, 6.715], [1.614, 5.299, 5.456], [5.367, 6.618, 14.254], [8.038, 7.598, 5.253], [1.598, 0.23, 5.503], [6.657, 4.666, 8.85], [1.607, 3.85, 6.261], [4.051, 5.562, 8.773], [10.165, 6.702, 6.619], [6.602, 9.758, 5.732], [6.596, 2.703, 10.94], [1.216, 6.734, 6.18], [2.672, 1.842, 12.666], [4.716, 7.591, 13.127], [5.137, 9.713, 9.687], [2.69, 1.112, 6.336], [5.475, 5.589, 18.681], [1.964, 4.468, 12.01], [8.213, 9.539, 10.813], [4.351, 8.633, 10.645], [3.152, 0.596, 13.553], [8.066, 5.465, 8.77], [4.358, 2.948, 8.444], [6.027, 1.508, 11.892], [8.619, 6.443, 6.217], [5.19, 9.317, 8.104], [2.451, 5.576, 8.527], [8.099, 9.102, 5.883], [5.637, 3.811, 21.699], [4.168, 7.311, 23.087], [2.872, 2.064, 23.462], [7.46, 8.036, 17.53], [5.314, 9.061, 23.512], [6.88, 10.168, 14.05], [6.917, 5.55, 19.449], [8.167, 3.812, 21.509], [7.206, 0.322, 17.887], [6.754, 5.561, 21.99], [1.503, 2.064, 21.987], [1.876, 2.028, 19.861], [9.598, 2.055, 19.489], [2.013, 3.891, 17.848], [1.504, 9.063, 21.984], [0.574, 5.448, 17.91], [0.065, 2.061, 23.513], [3.234, 0.37, 19.454], [6.738, 7.264, 14.767], [2.873, 9.066, 23.459], [2.871, 5.567, 23.46], [4.167, 0.311, 23.089], [8.504, 3.694, 19.244], [4.326, 5.463, 19.849], [3.095, 3.801, 19.46], [4.766, 0.306, 18.112], [9.081, 9.579, 15.441], [10.037, 7.272, 17.87], [0.64, 8.915, 18.11], [2.917, 7.313, 21.502], [5.118, 4.355, 17.69], [5.312, 5.56, 23.512], [10.084, 0.089, 17.876], [8.122, 5.564, 23.466], [7.038, 2.169, 19.872], [5.908, 2.028, 18.176], [0.387, 3.814, 21.7], [7.083, 9.035, 19.889], [0.388, 7.313, 21.699], [0.066, 9.063, 23.512], [9.418, 7.312, 23.092], [9.617, 8.962, 19.674], [10.33, 1.708, 15.807], [5.827, 9.069, 18.318], [4.361, 2.244, 19.496], [8.618, 0.24, 19.362], [4.166, 3.81, 23.09], [8.168, 0.313, 21.508], [1.83, 9.094, 19.784], [8.124, 2.065, 23.467], [8.169, 7.312, 21.508], [8.666, 2.909, 15.802], [1.775, 5.621, 19.808], [6.755, 2.063, 21.992], [4.308, 9.028, 19.702], [4.318, 6.206, 15.424], [2.208, 7.326, 17.776], [2.917, 0.313, 21.503], [5.639, 0.313, 21.7], [9.42, 0.311, 23.091], [0.389, 0.313, 21.696], [1.502, 5.564, 21.986], [3.245, 7.297, 19.471], [5.314, 2.062, 23.517], [6.755, 9.062, 21.989], [7.228, 8.932, 15.595], [5.641, 7.312, 21.699], [9.417, 3.812, 23.094], [8.123, 9.065, 23.465], [8.515, 7.33, 19.238], [2.915, 3.813, 21.505], [0.064, 5.563, 23.514], [0.143, -0.104, 15.287], [1.056, 8.952, 16.05], [6.449, 1.31, 13.662], [2.372, 0.375, 17.609], [2.247, 7.126, 15.565], [2.422, 0.404, 15.008], [7.507, 4.473, 13.433], [4.839, 4.018, 15.459], [8.059, 5.977, 12.678], [4.672, 2.121, 16.469], [7.667, 3.455, 11.902], [9.46, 5.465, 19.462], [9.821, 3.831, 17.489], [5.251, 9.456, 16.199], [5.738, 5.085, 13.791], [4.622, 0.871, 14.22], [9.669, 1.284, 12.675], [6.519, 2.942, 14.791], [0.713, 2.037, 17.867], [3.972, 0.468, 16.227], [0.275, 2.486, 11.84], [0.905, 5.705, 16.006], [8.471, 1.815, 13.96]]}, "notes_on_the_results": {"known_limit": "Where our DFT code holds a lanthanide's 4f shell in the core, it uses pslibrary's PAW files with an added f projector. That projector was set by agreement with VASP, so a repeat in VASP isn't wholly independent. "}, "run_times": ["melt and quench of 2 cells with the learned potential PET-MAD, 64 runs (167 atoms): 2,082 to 5,155 s each on 4 vCPUs (AMD EPYC, Intel Xeon).", "r²SCAN relaxation in our DFT code, 128 runs (167 atoms): 120 to 1,335 s each on 16 vCPUs (AMD EPYC, Intel Xeon).", "HSE06 single point in our DFT code, 4 runs (167 atoms): 457 to 1,070 s each on 16 vCPUs (AMD EPYC, Intel Xeon)."]}